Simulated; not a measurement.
{"formula": "RbTlHg2Br6", "space_group": "C2/c", "property": "orbital make-up of the electronic states", "method": {"name": "r²SCAN+rVV10, with Löwdin's projections of the states", "program": "our DFT code", "known_error": "In our tests on 61 crystals, our DFT code and VASP agreed within 0.05 eV on a centre and 1 point on a share nine times in ten, but another choice of orbitals often changes a share by 10 to 60% of itself, and typically moves a centre by 0.1 eV, or by 0.3 for an early metal's d and 0.7 for a metal's p."}, "notes": ["Our DFT code projects the states on free atoms' orbitals, made orthogonal by Löwdin's method, and our own script averages over energy, so counts and shares are approximate.", "A shell's centre is the mean energy of the middle 80% of its filled states, over all its element's atoms, and its marks are the means around their 10% and 90% points. Its count includes its share of the bonds, so a formally empty shell has one too.", "Energies are from the valence-band top, and states are counted down to −17 eV. A shell may have gaps between its marks, so its centre is a mean and needn't be a level. Weight in a distant band can pull a mark far out, and the centre too.", "The shares of the highest filled and the lowest empty state are means over any states that are degenerate with them. Those within 0.3 eV can differ, since a flatter band nearby can outweigh that state.", "These states are calculated without spin–orbit coupling, which would split Br 4p, Hg 5d, Rb 4p and Tl 6p.", "The remaining notes are on the crystal's structure and ground state.", "Without spin–orbit coupling, the gap in r²SCAN+rVV10 of a halide of Tl or Pb is typically about 10% too narrow."], "caution": "Some of these results are doubtful; see the notes after them.", "structure": {"cell": {"a": 15.228, "b": 11.198, "c": 8.819, "beta": 110.96}, "sites": [["Rb", "4e", 0, 0.1662, 0.25], ["Tl", "4e", 0, 0.6705, 0.25], ["Hg", "8f", 0.248, 0.4196, 0.1229], ["Br", "8f", 0.0951, 0.096, 0.6447], ["Br", "8f", 0.1639, 0.2063, 0.0949], ["Br", "8f", 0.1339, 0.4298, 0.4432]], "relaxed_in": "r²SCAN+rVV10", "starting_structure": "a calculated one from the Alexandria database"}, "values": {"filled_shells": {"Rb 4p": {"electrons_per_atom": 6.0, "centre_eV": -9.34, "lower_mark_eV": -9.4, "upper_mark_eV": -9.3}, "Tl 6s": {"electrons_per_atom": 2.0, "centre_eV": -3.23, "lower_mark_eV": -4.1, "upper_mark_eV": -0.2}, "Tl 6p": {"electrons_per_atom": 0.8, "centre_eV": null, "lower_mark_eV": null, "upper_mark_eV": -0.8}, "Hg 5d": {"electrons_per_atom": 10.0, "centre_eV": -5.64, "lower_mark_eV": -6.0, "upper_mark_eV": -4.3}, "Br 4p": {"electrons_per_atom": 5.5, "centre_eV": -1.33, "lower_mark_eV": -3.6, "upper_mark_eV": -0.4}}, "shares_within_0.3_eV_of_the_valence_band_top_percent": {"Br 4p": 83, "Tl 6s": 12, "Hg 5d": 4, "the rest": 1}, "shares_within_0.3_eV_of_the_conduction_band_bottom_percent": {"Br 4p": 33, "Tl 6p": 2, "Hg 5d": 2, "Tl 6s": 1, "the rest": 63}, "shares_of_the_highest_filled_state_percent": {"Br 4p": 80, "Tl 6s": 15, "Hg 5d": 3, "the rest": 1}, "shares_of_the_lowest_empty_state_percent": {"Br 4p": 30, "Tl 6s": 2, "Hg 5d": 2, "the rest": 67}}, "ground_state": {"method": "r²SCAN+rVV10", "program": "our DFT code", "energy_above_hull_meV_per_atom": 57, "magnetic_order": "none"}, "notes_on_the_results": {"notes": ["Part of Tl 6p lies far down, among the s bands, which pull its lower mark down to −13.9 eV, and can pull its centre too, which comes out at −3.69 eV, so neither is given as a value.", "The highest energy at which Rb 4p holds most of the states is −9.28 eV, and the next band begins 3.15 eV above that.", "The rest of the states lies in shells that aren't named, such as most elements' outer s, or in no orbital, as between the atoms. At the conduction-band bottom it is so large that the named shells are a poor description. Most metals' empty p shells aren't projected on, so their neighbours' counts and shares take in part of that weight.", "The remaining notes are on the crystal's structure and ground state.", "The crystal's relaxation moved far from the starting structure."]}, "run_times": {"this_property": ["Our DFT code, r²SCAN+rVV10 single point with density of states (20 atoms, 3×3×3 k-mesh, 7×7×7 k-mesh for the density of states): 35 s on 16 vCPUs (AMD EPYC)."]}}